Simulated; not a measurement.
{"formula": "C11H16O2", "space_group": "P2_1", "property": "orbital make-up of the electronic states", "method": {"name": "r²SCAN+rVV10, with Löwdin's projections of the states", "program": "our DFT code", "known_error": "In our tests on 61 crystals, our DFT code and VASP agreed within 0.05 eV on a centre and 1 point on a share nine times in ten, but another choice of orbitals often changes a share by 10 to 60% of itself, and typically moves a centre by 0.1 eV, or by 0.3 for an early metal's d and 0.7 for a metal's p."}, "notes": ["Our DFT code projects the states on free atoms' orbitals, made orthogonal by Löwdin's method, and our own script averages over energy, so counts and shares are approximate.", "A shell's centre is the mean energy of the middle 80% of its filled states, over all its element's atoms, and its marks are the means around their 10% and 90% points. Its count includes its share of the bonds, so a formally empty shell has one too.", "What a shell has below the lowest energy that is counted, as in the 2s bands of N, O and F, is left out, so its count can be short.", "Energies are from the valence-band top, and states are counted down to −12 eV. A shell may have gaps between its marks, so its centre is a mean and needn't be a level. Weight in a distant band can pull a mark far out, and the centre too.", "The shares of the highest filled and the lowest empty state are means over any states that are degenerate with them. Those within 0.3 eV can differ, since a flatter band nearby can outweigh that state.", "The rest of the states lies in shells that aren't named, such as most elements' outer s, or in no orbital, as between the atoms.", "The remaining notes are on the crystal's structure and ground state.", "In a crystal of molecules, the gap in r²SCAN+rVV10 was typically 35 to 45% narrower than by G₀W₀ in our tests."], "structure": {"cell": {"a": 5.294, "b": 7.099, "c": 12.258, "beta": 91.19}, "sites": [["C", "2a", 0.0282, 0, 0.1108], ["C", "2a", 0.071, 0.2342, 0.4202], ["C", "2a", 0.1297, 0.0374, 0.3731], ["C", "2a", 0.194, 0.1433, 0.1733], ["C", "2a", 0.2768, 0.549, 0.2753], ["C", "2a", 0.2964, 0.0446, 0.2748], ["C", "2a", 0.3095, 0.3426, 0.4403], ["C", "2a", 0.4031, 0.4767, 0.3759], ["C", "2a", 0.401, 0.2177, 0.1], ["C", "2a", 0.4416, 0.555, 0.1765], ["C", "2a", 0.4267, 0.8683, 0.8499], ["H", "2a", 0.0255, 0.7109, 0.503], ["H", "2a", 0.0493, 0.4687, 0.6493], ["H", "2a", 0.0456, 0.566, 0.9639], ["H", "2a", 0.0577, 0.8106, 0.6343], ["H", "2a", 0.0709, 0.2582, 0.1984], ["H", "2a", 0.1301, 0.4512, 0.8413], ["H", "2a", 0.1411, 0.8781, 0.0878], ["H", "2a", 0.227, 0.951, 0.4343], ["H", "2a", 0.2754, 0.8993, 0.9066], ["H", "2a", 0.3271, 0.6043, 0.1071], ["H", "2a", 0.3103, 0.2732, 0.0254], ["H", "2a", 0.3342, 0.8132, 0.776], ["H", "2a", 0.4267, 0.2951, 0.5089], ["H", "2a", 0.4122, 0.1607, 0.8059], ["H", "2a", 0.4046, 0.0268, 0.61], ["H", "2a", 0.4839, 0.5977, 0.9248], ["O", "2a", 0.0561, 0.6005, 0.2729], ["O", "2a", 0.5028, 0.9684, 0.2761]], "relaxed_in": "r²SCAN+rVV10", "starting_structure": "a measured one from the Crystallography Open Database"}, "values": {"filled_shells": {"C 2p": {"electrons_per_atom": 2.9, "centre_eV": -4.61, "lower_mark_eV": -8.6, "upper_mark_eV": -1.6}, "H 1s": {"electrons_per_atom": 0.7, "centre_eV": -4.9, "lower_mark_eV": -9.8, "upper_mark_eV": -2.3}, "O 2p": {"electrons_per_atom": 4.6, "centre_eV": -3.21, "lower_mark_eV": -6.5, "upper_mark_eV": -0.1}}, "shares_within_0.3_eV_of_the_valence_band_top_percent": {"O 2p": 64, "C 2p": 28, "H 1s": 5, "the rest": 3}, "shares_within_0.3_eV_of_the_conduction_band_bottom_percent": {"C 2p": 69, "O 2p": 19, "H 1s": 6, "the rest": 6}, "shares_of_the_highest_filled_state_percent": {"O 2p": 61, "C 2p": 31, "H 1s": 5, "the rest": 3}, "shares_of_the_lowest_empty_state_percent": {"C 2p": 70, "O 2p": 18, "H 1s": 6, "the rest": 6}}, "ground_state": {"method": "r²SCAN+rVV10", "program": "our DFT code", "energy_above_hull_meV_per_atom": 150, "magnetic_order": "none"}, "notes_on_the_results": {"notes": ["The remaining notes are on the crystal's structure and ground state.", "Its volume ends 6% smaller than in the measured structure from which it began. The calculation leaves out thermal and zero-point expansion."]}, "run_times": {"this_property": ["Our DFT code, r²SCAN+rVV10 single point with density of states (58 atoms, 60 k-points, 440-point k-mesh for the density of states): 4.9 min on 16 vCPUs (Intel Xeon)."]}}